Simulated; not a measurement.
{"formula": "CoNi3As2", "space_group": "Ibam", "property": "plasma frequency and Fermi velocity", "method": {"name": "r²SCAN", "program": "The DFT code and BoltzTraP2 26.3.1", "known_error": "In our tests on 28 metals, its plasma frequencies missed the measured ones by 13% in the median and were mostly too high, most of all in the magnets Fe and FeSn, at 1.7 and 2.6 times the measured."}, "notes": ["BoltzTraP2 interpolated the bands from 593 irreducible k-points. The sums over the Fermi surface are at 300 K, without spin–orbit coupling. The plasma frequency is Drude's, unscreened. All electrons are taken to have one mean free path λ, which isn't calculated. Correlations that make electrons heavier are left out.", "These are the figures of the magnetic order that is given, and can change much with that order.", "The remaining notes are on the crystal's structure and ground state.", "r²SCAN puts the magnetic metals Cr, Fe and Co too low in energy beside many of their compounds, so one that has been made can seem unstable, most of all where that element is among its competing phases."], "caution": "The crystal's structure or ground state is in some doubt; see the notes after the results.", "structure": {"cell": {"a": 5.049, "b": 11.465, "c": 5.084}, "sites": [["Co", "4a", 0, 0, 0.25], ["Ni", "4b", 0.5, 0, 0.25], ["Ni", "8j", 0.245, 0.3303, 0], ["As", "8j", 0.2414, 0.1316, 0]], "relaxed_in": "r²SCAN", "starting_structure": "a calculated one from the Alexandria database"}, "values": {"plasma_frequency_eV": 3.52, "rms_fermi_velocity_1e5_m_per_s": 3.42, "resistivity_times_mean_free_path_1e-16_ohm_m2": 15.4, "lowest_plasma_frequency_eV": 2.14, "highest_plasma_frequency_eV": 4.04, "resistivity_times_mean_free_path_along_best_axis_1e-16_ohm_m2": 12.0, "resistivity_times_mean_free_path_along_worst_axis_1e-16_ohm_m2": 30.7}, "ground_state": {"method": "r²SCAN", "program": "dft", "energy_above_hull_meV_per_atom": 71, "magnetic_order": "antiferromagnetic", "kind_of_order_is_decided_in_this_method": false}, "notes_on_the_results": {"notes": ["The plasma frequency is 4.04 eV along c, 4.03 along a and 2.14 along b, with a root mean square of 3.52. On their own k-mesh, these sums have 0.50 states per eV and atom at the Fermi level.", "The resistivity times λ is 12.0 × 10⁻¹⁶ Ω m² along a, 12.7 along c and 30.7 along b, with a harmonic mean of 15.4.", "The remaining notes are on the crystal's structure and ground state.", "The magnetic order is undecided, since the lowest states are too close to rank with confidence. DFT often gives a metal weak moments that the real one lacks, so this one's may not be real."]}, "run_times": {"this_property": ["r²SCAN single point with band energies, 6 runs (12 atoms, 600 k-points, spin-polarised): from 48 s (bands at 93 k-points) to 94 s (bands at 320 k-points) on 16 vCPUs (AMD EPYC), summing to 6.8 min.", "BoltzTraP2, band interpolation and Boltzmann transport, 3 runs (12 atoms, 16 bands): from 5 s (93 irreducible k-points) to 7 s (593 irreducible k-points) on 4 vCPUs (Intel Xeon), summing to 18 s.", "Together these used 1.8 vCPU-hours."]}}